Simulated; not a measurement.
{"formula": "Rb2LiYF6", "space_group": "Fm-3m", "property": "Bader charges", "method": {"name": "r²SCAN, with Bader's analysis of the density", "program": "our DFT code", "known_error": "In our tests on over 100 crystals, our DFT code's and VASP's mean charges of an element differed by 0.01 e in the median, and by about 0.3 e at most, in perchlorates, where our DFT code's match a calculation with all the electrons."}, "notes": ["A Bader charge is not an oxidation state: in a salt it's usually smaller, and in an alloy it also counts how the atoms share the space.", "Our own script averages the atoms' charges, and gives any maximum of the density on a bond between two like atoms of a non-metal or metalloid to those atoms.", "The remaining notes are on the crystal's structure and ground state.", "The gap of a halide in r²SCAN is typically 25 to 35% too narrow, by our tests."], "values": {"mean_charges_e": {"Rb": 0.9, "Li": 0.93, "Y": 2.34, "F": -0.84}, "mean_basin_volumes_Å3": {"Rb": 23.6, "Li": 3.2, "Y": 11.9, "F": 15.5}}, "structure": {"cell": {"a": 8.528}, "sites": [["Rb", "8c", 0.25, 0.25, 0.25], ["Li", "4a", 0, 0, 0], ["Y", "4b", 0.5, 0.5, 0.5], ["F", "24e", 0.2459, 0, 0]], "relaxed_in": "r²SCAN", "starting_structure": "a calculated one from the Materials Project"}, "ground_state": {"method": "r²SCAN", "program": "our DFT code", "energy_above_hull_meV_per_atom": 30, "magnetic_order": "none"}, "run_times": {"this_property": ["Our DFT code, r²SCAN single point with Bader charges (10 atoms, 6×6×6 k-mesh): 9 s on 4 vCPUs (AMD EPYC)."]}}